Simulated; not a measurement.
{"formula": "La3ScZn4", "space_group": "P4/mmm", "property": "a calculation that gave no result", "of": {"calculation": "the spins' linear response", "settings": {"transition": "Curie", "functional": "r2SCAN"}}, "method": {"name": "the spins' linear response, for the crystal as relaxed in r²SCAN", "program": "dft"}, "caution": "The crystal's structure or ground state is in some doubt; see the notes after the results.", "structure": {"cell": {"a": 3.599, "c": 14.976}, "sites": [["La", "1a", 0, 0, 0], ["La", "2g", 0, 0, 0.2647], ["Sc", "1b", 0, 0, 0.5], ["Zn", "2h", 0.5, 0.5, 0.1311], ["Zn", "2h", 0.5, 0.5, 0.4059]], "relaxed_in": "r²SCAN", "starting_structure": "a calculated one from the Alexandria database"}, "ground_state": {"method": "r²SCAN", "program": "dft", "energy_above_hull_meV_per_atom": 33, "magnetic_order": "ferromagnetic", "kind_of_order_is_decided_in_this_method": false}, "notes_on_the_results": {"notes": ["The calculation in r²SCAN gave no ordering temperature. In this calculation the moments die, so there is nothing to couple.", "The remaining notes are on the crystal's structure and ground state.", "The magnetic order is undecided, since the lowest states are too close to rank with confidence. DFT often gives a metal weak moments that the real one lacks, so this one's may not be real."]}, "run_times": {"this_calculation": ["r²SCAN single point (8 atoms, 72 k-points, spin-polarised, light settings): 19 s on 4 vCPUs (AMD EPYC)."]}}